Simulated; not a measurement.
{"formula": "LaYPd2As2", "space_group": "P-3m1", "property": "plasma frequency and Fermi velocity", "method": {"name": "r²SCAN", "program": "The DFT code and BoltzTraP2 26.3.1", "known_error": "In our tests on 28 metals, its plasma frequencies missed the measured ones by 13% in the median and were mostly too high, most of all in the magnets Fe and FeSn, at 1.7 and 2.6 times the measured."}, "notes": ["BoltzTraP2 interpolated the bands from 202 irreducible k-points. The sums over the Fermi surface are at 300 K, without spin–orbit coupling. The plasma frequency is Drude's, unscreened. All electrons are taken to have one mean free path λ, which isn't calculated. Correlations that make electrons heavier are left out."], "structure": {"cell": {"a": 4.356, "c": 7.737}, "sites": [["La", "1a", 0, 0, 0], ["Y", "1b", 0, 0, 0.5], ["Pd", "2d", "1/3", "2/3", 0.272], ["As", "2d", "1/3", "2/3", 0.7433]], "relaxed_in": "r²SCAN", "starting_structure": "a calculated one from the Alexandria database"}, "values": {"plasma_frequency_eV": 1.58, "rms_fermi_velocity_1e5_m_per_s": 3.27, "resistivity_times_mean_free_path_1e-16_ohm_m2": 76.6, "lowest_plasma_frequency_eV": 1.33, "highest_plasma_frequency_eV": 1.69, "resistivity_times_mean_free_path_along_best_axis_1e-16_ohm_m2": 72.1, "resistivity_times_mean_free_path_along_worst_axis_1e-16_ohm_m2": 79.0}, "ground_state": {"method": "r²SCAN", "program": "dft", "energy_above_hull_meV_per_atom": 7, "magnetic_order": "none"}, "notes_on_the_results": {"notes": ["The plasma frequency is 1.69 eV in the ab plane and 1.33 along c, with a root mean square of 1.58. On their own k-mesh, these sums have 0.19 states per eV and atom at the Fermi level.", "The resistivity times λ is 79.0 × 10⁻¹⁶ Ω m² in the ab plane and 72.1 along c, with a harmonic mean of 76.6."]}, "run_times": {"this_property": ["r²SCAN single point with band energies, 2 runs (6 atoms, 405 k-points): 16 s (bands at 76 k-points) and 18 s (bands at 202 k-points) on 4 vCPUs (AMD EPYC).", "r²SCAN single point with band energies (6 atoms, 405 k-points, bands at 320 k-points): 8 s on 16 vCPUs (AMD EPYC).", "BoltzTraP2, band interpolation and Boltzmann transport, 2 runs (6 atoms, 6 bands): 5 s (76 irreducible k-points) and 6 s (202 irreducible k-points) on 4 vCPUs (AMD EPYC).", "Together these used 5.1 vCPU-minutes."]}}